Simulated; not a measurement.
{"material": "amorphous SiO₂/largely crystalline HfO₂ with an oxide layer of 50% B and 50% Sc", "family": "dipole layers between amorphous silica and largely crystalline hafnia", "design": {"dopant": "B", "codopant": "Sc", "share": 50}, "added_cations_1e14_per_cm2": {"B": 3.63, "Sc": 3.63}, "method": "Learned potentials made this structure. NEP89 quenched the two films, and PET-MAD relaxed them, and then, with every mass set to 25 u, melted the middle of the stack at 5000 K, held it at 3200 K for 4.5 ps, cooled it to 1400 K in 9 ps and then to 100 K, and relaxed it. r²SCAN at 500 eV (PAW, Γ point, dipole correction) then relaxed it for up to 12 steps, towards 0.12 eV/Å. Atoms tagged 0 stayed where the potentials put them, and those tagged 2 moved as one body. The undoped stacks' and crystalline oxides' values were calculated beforehand in the DFT code, with the same PAW files. A threshold shift is the vacuum step of a blank, which is the same stack with a layer of HfO₂, less this stack's.", "check_against_measurements": "This method missed its check: for six elements, differences between mean shifts were 0.32 V off, where 0.25 was allowed and predicting no change gives 0.44. That supports a large change's direction, and not its size. The other quantities are unchecked. No measured shift was compared for B. Measured with Sc alone, in other stacks: −0.05 V for a whole film of its oxide, with fixed charge taken out (Adachi et al., ECS Transactions 11(4), 157, 2007).", "limits": "There is no silicon channel, gate metal or fixed charge, and the layer was put at the interface by hand. The potentials have no explicit long-range electrostatics. PET-MAD's energies favour large dipoles more than r²SCAN's do, so it probably exaggerates differences between layers. The slab's free faces can set its gap. The melt's height is fixed by an assumed volume for each oxide, which the added thickness mostly repeats.", "note": "This is one small glass. Its step scatters from glass to glass by 0.6 to 1.2 V, depending on the layer, so only the mean of many is a prediction. A state's shares are as the DFT code divides it among the atoms, and another division would give other shares.", "zero_of_the_shifts": "The blank only adds HfO₂ to HfO₂, which should shift nothing, yet its vacuum step lies 0.26 ± 0.05 V from that of the stack with no layer, for an unknown cause. So the zero of these shifts is unsure by about that much, and those from the blank were mostly more negative than the measured ones. This layer's mean shift is negative from the blank and positive from the stack with no layer, so the calculation doesn't show which way it moves a threshold.", "threshold_shift_of_all_cells_V": {"mean": -0.208, "standard_error": 0.075, "cells": 126, "mean_from_the_stack_with_no_layer": 0.061}, "r2SCAN": {"vacuum_step_hafnia_less_silica_eV": -2.252, "slab_gap_eV": 3.991, "highest_filled_state_shares": {"O": 0.95, "Si": 0.03, "Hf": 0.0, "B": 0.0, "Sc": 0.01}, "lowest_empty_state_shares": {"O": 0.39, "Si": 0.0, "Hf": 0.6, "B": 0.0, "Sc": 0.0}, "threshold_shift_V": 1.287, "largest_force_left_eV_per_angstrom": 0.085, "dopants": {"B": {"effective_coordination_number": 2.93, "oxygen_bond_angstrom": 1.366, "share_of_its_oxygens_on_Si": 0.09, "share_of_its_oxygens_on_Hf": 0.82}, "Sc": {"effective_coordination_number": 4.76, "oxygen_bond_angstrom": 2.056, "share_of_its_oxygens_on_Si": 0.47, "share_of_its_oxygens_on_Hf": 0.53}}, "Si_O_Si_bridges": 44, "oxygens_on_one_Si": 8, "O_O_bonds": 0}, "HSE06_on_that_structure": {"vacuum_step_hafnia_less_silica_eV": -2.39, "slab_gap_eV": 5.051}, "structure_from_the_learned_potentials": {"cell_angstrom": [10.5, 10.5, 29.0], "elements": "O Si Si Si O O O Si O O O O O O O Si O O Si Si O O Si O O Si O O Si O Si O Si O Si O O O Si O O O O O Si Si O O O Si O O O O Si O O Si O O O O O Si O Si O Si Si Si O O O O Hf O O O Hf Hf O Hf O Hf Hf O O Hf O O O O Hf O O O O Hf Hf O O O Hf O O Hf O O O O Hf O Hf Hf O O Hf Hf Hf O O O O O O O O O Hf O O Hf Hf Hf Hf O O O O Hf O O O O B Sc Sc B O O O O O B Sc O O O Sc B O O O O", "tags": "00010101100101010011101101110001011110000001000010010101011110101100010112121211111222221212111212222222112122211212121121221211112122121122211111111111111111111111", "positions_angstrom": [[7.743, 0.365, 5.776], [9.655, 6.299, 8.394], [7.18, 1.645, 6.651], [8.197, 6.067, 10.92], [1.966, 5.513, 5.978], [2.711, 3.96, 9.91], [10.245, 7.582, 7.61], [2.023, 9.662, 10.564], [0.534, 10.35, 10.784], [6.762, 8.245, 5.581], [7.498, 1.3, 8.229], [9.604, 2.239, 10.274], [8.402, 5.485, 7.744], [5.186, 8.69, 10.952], [0.429, 5.288, 8.316], [9.277, 3.499, 11.236], [3.124, 0.401, 7.002], [3.268, 7.054, 7.74], [1.372, 8.198, 13.231], [2.624, 3.285, 11.366], [6.831, 6.74, 10.48], [9.973, 4.476, 6.024], [5.351, 7.068, 11.058], [7.35, 10.034, 10.3], [5.882, 6.712, 7.569], [0.853, 5.042, 12.73], [8.507, 6.368, 12.472], [5.659, 0.599, 11.917], [1.796, 0.036, 7.872], [5.55, 1.588, 6.451], [4.544, 6.226, 8.327], [1.964, 8.548, 11.761], [3.195, 3.532, 8.419], [9.319, 6.685, 9.914], [9.308, 3.475, 14.189], [8.946, 2.92, 12.719], [10.304, 4.792, 14.021], [1.057, 1.199, 8.767], [6.973, 10.341, 8.778], [4.412, 6.795, 5.442], [4.245, 4.676, 7.944], [9.366, 8.758, 5.59], [4.045, 2.17, 8.527], [5.16, 6.603, 12.575], [7.913, 9.271, 6.17], [8.308, 4.665, 6.347], [7.144, 5.593, 5.543], [2.264, 9.379, 8.918], [3.996, 2.553, 11.746], [2.872, 6.86, 6.162], [5.365, 10.351, 8.42], [4.419, 6.4, 9.923], [7.734, 9.245, 7.819], [3.217, 0.187, 10.912], [6.051, 6.814, 5.957], [1.418, 2.209, 11.306], [7.751, 3.126, 6.321], [6.349, 9.68, 11.543], [10.381, 8.605, 13.844], [3.601, 0.608, 13.525], [2.235, 8.611, 14.544], [1.903, 3.441, 7.407], [0.021, 4.562, 11.432], [0.908, 4.65, 6.884], [1.073, 6.592, 13.057], [4.083, 0.957, 12.053], [0.64, 10.018, 6.901], [0.274, 8.526, 6.41], [4.538, 0.976, 7.569], [0.488, 1.386, 10.266], [1.712, 7.989, 5.772], [6.999, 8.982, 12.825], [7.972, 3.841, 14.996], [2.337, 5.675, 21.737], [10.176, 2.278, 19.414], [10.31, 2.18, 21.53], [8.673, 6.712, 18.78], [2.338, 9.176, 21.74], [5.169, 2.041, 19.457], [5.276, 5.695, 19.403], [4.839, 2.475, 15.368], [10.097, 5.574, 19.464], [6.594, 9.083, 17.838], [3.803, 9.174, 23.137], [6.468, 0.431, 22.035], [7.583, 2.183, 21.738], [5.055, 5.681, 21.553], [6.468, 7.429, 22.036], [1.834, 7.076, 16.524], [5.098, 0.428, 23.51], [3.585, 2.483, 18.348], [7.914, 3.931, 23.554], [10.427, 9.27, 19.296], [6.584, 2.163, 18.032], [9.051, 3.852, 19.32], [7.58, 9.181, 21.74], [3.522, 5.27, 18.778], [3.803, 2.174, 23.137], [9.06, 2.18, 23.118], [10.352, 7.43, 23.485], [7.912, 0.432, 23.553], [10.309, 5.679, 21.53], [3.802, 5.675, 23.135], [5.055, 9.18, 21.554], [4.041, 8.079, 18.186], [2.391, 0.627, 18.152], [2.655, 7.424, 23.554], [9.122, 9.206, 17.575], [2.655, 3.925, 23.553], [5.099, 7.426, 23.51], [1.223, 0.425, 22.018], [7.654, 7.222, 15.239], [3.56, 8.196, 16.239], [1.223, 3.924, 22.015], [0.6, 5.353, 17.604], [2.655, 0.424, 23.558], [6.826, 2.631, 16.103], [9.06, 5.678, 23.118], [2.24, 4.004, 17.981], [5.972, 3.918, 19.917], [10.354, 3.926, 23.486], [0.097, 0.361, 15.891], [10.351, 0.429, 23.486], [5.099, 3.928, 23.511], [10.013, 7.043, 16.252], [5.056, 2.181, 21.554], [9.094, 0.544, 19.344], [3.9, 0.258, 19.436], [5.177, 9.131, 19.365], [6.119, 7.434, 19.994], [2.338, 2.173, 21.739], [7.899, 7.579, 17.223], [1.223, 7.426, 22.015], [9.059, 9.179, 23.118], [7.672, 0.319, 17.91], [7.582, 5.68, 21.738], [1.112, 3.956, 19.864], [4.729, 6.547, 15.739], [7.913, 7.429, 23.552], [6.468, 3.93, 22.036], [10.308, 9.179, 21.53], [8.855, 1.75, 16.818], [1.099, 0.423, 19.887], [6.699, 0.692, 15.875], [0.676, 6.47, 16.78], [9.32, 6.882, 14.119], [0.511, 9.018, 15.888], [5.436, 5.75, 16.528], [5.383, 4.364, 16.381], [8.097, 4.435, 10.674], [6.409, 0.364, 19.805], [0.647, 7.44, 19.862], [10.225, 2.451, 15.001], [9.912, 1.499, 15.93], [4.694, 0.384, 15.091], [1.052, 2.224, 17.896], [4.996, 8.928, 15.023], [3.011, 3.948, 16.104], [6.074, 7.658, 13.968], [4.27, 3.607, 15.869], [6.254, 6.15, 17.569], [1.282, 9.418, 17.839], [2.272, 4.311, 12.595], [3.407, 10.349, 16.575]]}, "structure_after_r2SCAN": {"cell_angstrom": [10.5, 10.5, 29.0], "elements": "O Si Si Si O O O Si O O O O O O O Si O O Si Si O O Si O O Si O O Si O Si O Si O Si O O O Si O O O O O Si Si O O O Si O O O O Si O O Si O O O O O Si O Si O Si Si Si O O O O Hf O O O Hf Hf O Hf O Hf Hf O O Hf O O O O Hf O O O O Hf Hf O O O Hf O O Hf O O O O Hf O Hf Hf O O Hf Hf Hf O O O O O O O O O Hf O O Hf Hf Hf Hf O O O O Hf O O O O B Sc Sc B O O O O O B Sc O O O Sc B O O O O", "tags": "00010101100101010011101101110001011110000001000010010101011110101100010112121211111222221212111212222222112122211212121121221211112122121122211111111111111111111111", "positions_angstrom": [[7.743, 0.365, 5.776], [9.655, 6.299, 8.394], [7.18, 1.645, 6.651], [8.224, 5.974, 10.888], [1.966, 5.513, 5.978], [2.773, 3.909, 9.938], [10.245, 7.582, 7.61], [2.102, 9.587, 10.551], [0.632, 10.283, 10.82], [6.762, 8.245, 5.581], [7.498, 1.3, 8.229], [9.661, 2.128, 10.293], [8.402, 5.485, 7.744], [5.263, 8.591, 10.995], [0.429, 5.288, 8.316], [9.34, 3.42, 11.2], [3.124, 0.401, 7.002], [3.268, 7.054, 7.74], [1.522, 8.041, 13.141], [2.764, 3.147, 11.347], [6.861, 6.624, 10.398], [9.973, 4.476, 6.024], [5.407, 6.968, 11.024], [7.275, 10.126, 10.335], [5.882, 6.712, 7.569], [1.014, 4.879, 12.645], [8.482, 6.198, 12.471], [5.653, 0.325, 12.329], [1.796, 0.036, 7.872], [5.55, 1.588, 6.451], [4.544, 6.226, 8.327], [2.081, 8.406, 11.675], [3.195, 3.532, 8.419], [9.357, 6.652, 9.934], [9.53, 3.282, 14.136], [8.991, 2.857, 12.682], [10.522, 4.594, 13.963], [1.057, 1.199, 8.767], [6.973, 10.341, 8.778], [4.412, 6.795, 5.442], [4.245, 4.676, 7.944], [9.366, 8.758, 5.59], [4.045, 2.17, 8.527], [5.276, 6.404, 12.507], [7.913, 9.271, 6.17], [8.308, 4.665, 6.347], [7.144, 5.593, 5.543], [2.264, 9.379, 8.918], [4.12, 2.378, 11.729], [2.872, 6.86, 6.162], [5.365, 10.351, 8.42], [4.403, 6.385, 9.916], [7.734, 9.245, 7.819], [3.337, 0.055, 10.922], [6.051, 6.814, 5.957], [1.526, 2.107, 11.312], [7.751, 3.126, 6.321], [6.423, 9.557, 11.608], [10.539, 8.457, 13.752], [3.472, 0.507, 13.583], [2.405, 8.34, 14.463], [1.903, 3.441, 7.407], [0.125, 4.438, 11.381], [0.908, 4.65, 6.884], [1.15, 6.446, 12.93], [4.08, 0.804, 12.146], [0.64, 10.018, 6.901], [0.274, 8.526, 6.41], [4.538, 0.976, 7.569], [0.555, 1.312, 10.29], [1.712, 7.989, 5.772], [7.233, 8.764, 12.724], [8.285, 3.641, 15.068], [2.735, 5.266, 21.552], [10.562, 1.886, 19.232], [10.708, 1.77, 21.345], [9.147, 6.481, 18.714], [2.736, 8.766, 21.554], [5.533, 1.638, 19.278], [5.67, 5.276, 19.224], [5.197, 2.144, 15.125], [10.509, 5.195, 19.279], [6.997, 8.695, 17.68], [4.202, 8.765, 22.952], [6.866, 0.022, 21.85], [7.982, 1.773, 21.552], [5.454, 5.271, 21.368], [6.866, 7.02, 21.85], [2.287, 6.537, 16.302], [5.497, 0.019, 23.324], [3.956, 2.097, 18.163], [8.312, 3.522, 23.369], [10.828, 8.843, 19.097], [6.945, 1.791, 17.867], [9.462, 3.485, 19.145], [7.979, 8.772, 21.555], [3.911, 4.869, 18.624], [4.202, 1.764, 22.952], [9.459, 1.77, 22.933], [10.751, 7.02, 23.299], [8.31, 0.023, 23.368], [10.707, 5.269, 21.345], [4.201, 5.265, 22.95], [5.454, 8.77, 21.369], [4.413, 7.72, 17.993], [2.779, 0.248, 17.943], [3.054, 7.014, 23.368], [9.519, 8.875, 17.304], [3.054, 3.515, 23.368], [5.497, 7.016, 23.325], [1.622, 0.015, 21.833], [7.992, 6.986, 15.148], [3.855, 7.845, 16.05], [1.622, 3.515, 21.83], [0.948, 4.953, 17.418], [3.053, 0.015, 23.373], [7.131, 2.262, 15.954], [9.459, 5.269, 22.932], [2.62, 3.628, 17.792], [6.363, 3.508, 19.743], [10.752, 3.517, 23.301], [0.571, 0.172, 15.792], [10.749, 0.02, 23.3], [5.497, 3.519, 23.326], [10.42, 6.69, 16.092], [5.455, 1.772, 21.369], [9.488, 0.148, 19.134], [4.282, -0.131, 19.243], [5.553, 8.73, 19.174], [6.486, 7.029, 19.812], [2.736, 1.764, 21.554], [8.29, 7.211, 17.102], [1.621, 7.016, 21.83], [9.458, 8.77, 22.932], [8.038, -0.045, 17.708], [7.981, 5.27, 21.553], [1.517, 3.561, 19.693], [5.164, 6.24, 15.603], [8.312, 7.02, 23.367], [6.866, 3.521, 21.851], [10.707, 8.77, 21.345], [9.192, 1.41, 16.628], [1.487, -0.007, 19.691], [7.018, 0.317, 15.723], [1.076, 6.064, 16.567], [9.586, 6.659, 13.992], [0.704, 8.793, 15.778], [5.824, 5.389, 16.375], [5.703, 4.007, 16.237], [8.183, 4.352, 10.6], [6.788, -0.026, 19.62], [1.118, 7.045, 19.696], [10.472, 2.151, 14.757], [10.262, 1.229, 15.746], [4.969, 0.048, 14.777], [1.434, 1.856, 17.734], [5.172, 8.586, 14.715], [3.351, 3.571, 15.914], [6.406, 7.324, 13.827], [4.612, 3.249, 15.667], [6.683, 5.744, 17.409], [1.678, 8.982, 17.63], [2.441, 4.184, 12.569], [3.816, 9.994, 16.404]]}, "run_times": ["melt and quench of 2 cells with the learned potential PET-MAD, 64 runs (164 atoms): 2,344 to 6,112 s each on 4 vCPUs (AMD EPYC, Intel Xeon).", "r²SCAN relaxation, 128 runs (164 atoms): 100 to 1,274 s each on 16 vCPUs (AMD EPYC, Intel Xeon).", "HSE06 single point, 4 runs (164 atoms): 484 to 896 s each on 16 vCPUs (AMD EPYC, Intel Xeon)."]}